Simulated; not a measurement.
{"formula": "ScZr2Au", "space_group": "Immm", "property": "relaxed structure and formation energy", "method": {"name": "r²SCAN", "program": "our DFT code", "known_error": "On alloys and other crystals with few anions or none in our tests, it missed measured formation enthalpies by 0.05 eV per atom and volumes by 1.5% on average. Its competing phases and elements may have used any of our builds. Put on one zero, their energies agreed within 0.13 meV per atom in nine of ten, but about one magnetic run in fifty ended in another state."}, "notes": ["A learned potential took the relaxation's first steps, and DFT finished it. No distortion of lower symmetry was looked for, except any that an order of spins or orbitals brings, so the crystal may be unstable against one.", "The values with spin–orbit coupling rest on a further run, with no atom moved and the spins started along c. All the others leave it out. In our tests on six compounds, our DFT code and VASP differed by 0.01 eV per atom on average in the coupling's effect on the formation energy.", "The hull is built from a list of measured and predicted phases of these elements, in the same method. Most of those were relaxed by a learned potential and then loosely by DFT, which in a few left the potential's cell as it was.", "In our tests the cohesive energies of 22 transition metals missed by 0.4 eV per atom on average, and a compound carries its elements' errors in proportion.", "The states at the Fermi level are averaged over about 0.1 eV.", "The formation energy is relative to hcp Sc (ferromagnetic in r²SCAN, unlike the real metal; the moments lower that metal by about 40 meV per Sc atom), ω-Zr (lower in r²SCAN than its usual form) and fcc Au.", "Our list of phases has no other structure of this formula, so none was compared."], "caution": "Some of these results are doubtful; see the notes after them.", "structure": {"cell": {"a": 3.588, "b": 4.625, "c": 10.136}, "sites": [["Sc", "2a", 0, 0, 0], ["Zr", "4j", 0.5, 0, 0.2616], ["Au", "2c", 0.5, 0.5, 0]], "relaxed_in": "r²SCAN", "before_relaxation": {"source": "a calculated one from the Alexandria database", "space_group": "Immm", "cell": {"a": 3.638, "b": 4.62, "c": 10.086}, "sites": [["Sc", "2a", 0, 0, 0], ["Zr", "4j", 0.5, 0, 0.261], ["Au", "2c", 0.5, 0.5, 0]]}}, "values": {"formation_energy_eV_per_atom": -0.345, "energy_above_hull_meV_per_atom": 110, "cohesive_energy_eV_per_atom": 5.05, "band_gap_eV": 0.0, "states_at_fermi_level_per_eV_per_atom": 0.63, "unenhanced_sommerfeld_coefficient_mJ_per_K2_per_mol_of_atoms": 1.49, "density_g_per_cm3": 8.38, "volume_Å3_per_atom": 21.02, "magnetic_order": "antiferromagnetic", "kind_of_order_is_decided_in_this_method": false, "net_moment_μB_per_formula_unit": 0.0, "formation_energy_with_spin_orbit_eV_per_atom": -0.369, "band_gap_with_spin_orbit_eV": 0.0, "states_at_fermi_level_with_spin_orbit_per_eV_per_atom": 0.64, "dimensions_of_bonding": 3, "is_polar": false, "nearest_neighbours_Å": {"Sc–Au": 2.93, "Zr–Zr": 2.94}, "neighbours": {"Sc": "4 Au at 2.93 Å, 8 Zr (4 at 3.20 and 4 at 3.34 Å) and 2 Sc at 3.59 Å", "Zr": "6 Zr (4 at 2.94 and 2 at 3.59 Å), 4 Au (2 at 3.01 and 2 at 3.52 Å) and 4 Sc (2 at 3.20 and 2 at 3.34 Å)", "Au": "4 Sc at 2.93 Å and 8 Zr (4 at 3.01 and 4 at 3.52 Å)"}, "shortest_distances_of_other_pairs_Å": {"Au–Au": 3.59}, "lowest_mixture_of_other_formulas": [{"formula": "Zr3Au", "space_group": "Pm-3n", "share_of_atoms": 0.5, "formation_energy_eV_per_atom": -0.375, "structure_is_from": "the Materials Project"}, {"formula": "Sc2Au", "space_group": "Pnma", "share_of_atoms": 0.375, "formation_energy_eV_per_atom": -0.715, "structure_is_from": "the Materials Project"}, {"formula": "Zr", "share_of_atoms": 0.125}], "energy_above_that_mixture_meV_per_atom": 110}, "notes_on_the_results": {"notes": ["The magnetic order is undecided, since the lowest states are too close to rank with confidence. DFT often gives a metal weak moments that the real one lacks, so this one's may not be real.", "In its magnetic order, a distortion strains the crystal by up to 0.4%, which is averaged out in the structure that is given."]}, "run_times": {"relaxation_and_ground_state": ["The learned potential PET-MAD, first guess at the structure, which DFT may not use (4 atoms): 10 s on 4 vCPUs (AMD EPYC).", "Our DFT code, r²SCAN single point, 10 runs: from 3 s (4 atoms, 480 k-points, light settings) to 20 s (8 atoms, 216 k-points, spin-polarised, light settings) on 4 vCPUs (AMD EPYC), summing to 86 s.", "Our DFT code, r²SCAN single point, 2 runs (8 atoms, spin-polarised): 9 s (240 k-points, light settings) and 42 s (1,600 k-points) on 16 vCPUs.", "Our DFT code, r²SCAN relaxation (4 atoms, 480 k-points, 6 steps): 7 s on 4 vCPUs (AMD EPYC).", "Our DFT code, r²SCAN relaxation, 3 runs: from 13 s (4 atoms, 3,200 k-points, 6 steps) to 19 s (4 atoms, 2,560 k-points, 7 steps) on 16 vCPUs, summing to 50 s.", "Our DFT code, r²SCAN single point with band energies (8 atoms, 1,600 k-points, bands at 369 k-points, spin-polarised): 50 s on 16 vCPUs (AMD EPYC).", "Our DFT code, r²SCAN single point with density of states (8 atoms, 135 k-points, 1,080-point k-mesh for the density of states, spin-polarised): 30 s on 16 vCPUs (Intel Xeon).", "Our DFT code, r²SCAN+SOC single point with density of states (8 atoms, 135 k-points, 1,080-point k-mesh for the density of states): 67 s on 16 vCPUs (Intel Xeon).", "Together these used 73 vCPU-minutes."]}}